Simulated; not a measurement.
{"formula": "Zn2SiO4", "space_group": "Pnma", "property": "band gap under pressure", "method": {"name": "r²SCAN, from cells of slightly less and more volume with the shape and atoms relaxed, at 0 K", "program": "dft", "known_error": "In our tests of r²SCAN on nine mostly stiff crystals without moments, the gap's dE/d ln V was on average 1.0 eV from the measured one and its dE/dP 7 meV per GPa, though a soft crystal's error per GPa can be many times that."}, "notes": ["The remaining notes are on the crystal's structure and ground state.", "The measured crystal that matches it was made under high pressure, and may be only metastable at normal pressure.", "A real form can lie above another if it is made at high pressure or temperature. DFT can also misrank two forms, as r²SCAN puts rutile above anatase, and hcp Co above bcc.", "The gap in r²SCAN is typically 20 to 30% too narrow, by our tests."], "caution": "The crystal's structure or ground state is in some doubt; see the notes after the results.", "values": {"gap_slope_with_pressure_meV_per_GPa": 29.2, "gap_slope_with_log_volume_eV": -2.53, "least_direct_gap_slope_with_log_volume_eV": -2.53, "hydrostatic_bulk_modulus_GPa": 86.6}, "structure": {"cell": {"a": 10.279, "b": 6.657, "c": 5.064}, "sites": [["Zn", "8d", 0.156, 0.0004, 0.1755], ["Si", "4c", 0.4079, 0.25, 0.1767], ["O", "4c", 0.0606, 0.25, 0.2383], ["O", "4c", 0.3878, 0.25, 0.8567], ["O", "8d", 0.1629, 0.5497, 0.795]], "relaxed_in": "r²SCAN", "starting_structure": "a measured one from the Crystallography Open Database"}, "ground_state": {"method": "r²SCAN", "program": "dft", "energy_above_hull_meV_per_atom": 14, "band_gap_eV": 3.37, "magnetic_order": "none"}, "notes_on_the_results": {"notes": ["With 2% less and more volume (steps of 0.02 in ln V), and the shape and atoms relaxed, the pressure changes by +1.73 and −1.74 GPa, which is a bulk modulus of 86.6 GPa. Each 1% of volume changes a by 0.35%, b by 0.27% and c by 0.38%.", "The r²SCAN gap changes by +47 meV when squeezed and by −54 meV when stretched, so dE/d ln V is −2.53 eV and dE/dP is 29.2 meV per GPa.", "The gap stays direct, so the least direct gap has nearly the same slope.", "The remaining notes are on the crystal's structure and ground state.", "The crystal lies 14 meV per atom above another structure of this formula, a measured one (COD 9007627) in space group R-3."]}, "run_times": {"this_property": ["r²SCAN relaxation in a fixed cell, 6 runs (28 atoms, 108 k-points): from 14 s to 23 s (both of those: 5 steps) on 16 vCPUs, summing to 1.8 min.", "r²SCAN single point with band energies, 3 runs (28 atoms, 36 k-points, bands at 28 k-points): 8 to 11 s each on 16 vCPUs (AMD EPYC), summing to 28 s.", "Together these used 37 vCPU-minutes."]}}